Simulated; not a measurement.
{"formula": "WFeAl", "space_group": "I4mm", "property": "magnetic ground state among collinear orders", "method": {"name": "r²SCAN", "program": "dft", "known_error": "On metals of V to Ni other than oxides and halides in our tests, it told rightly whether a magnet has a net moment or is an antiferromagnet in 82 of 96, made strong magnets' net moments 14% too large on average, and gave moments to 13 of 22 that have no magnetic order. Its competing phases and elements may have used any of our builds. Put on one zero, their energies agreed within 0.13 meV per atom in nine of ten, but about one magnetic run in fifty ended in another state."}, "notes": ["The moments are spins alone, and a site's is that within a sphere whose radius is about 0.4 of its atom's shortest bond.", "The values with spin–orbit coupling rest on a further run, with no atom moved and the spins started along c. All the others leave it out.", "r²SCAN puts the magnetic metals Cr, Fe and Co too low in energy beside many of their compounds, so one that has been made can seem unstable, most of all where that element is among its competing phases.", "Plain r²SCAN's moments in the antiferromagnetic metals that we tested were about right where the measured ones are large, but 1 to 2 μB too high where those are about 2 μB or less. Plain r²SCAN also gives moments, small or large, to many metals that have no magnetic order."], "caution": "Some of these results are doubtful; see the notes after them.", "structure": {"cell": {"a": 2.873, "c": 9.778}, "sites": [["W", "2a", 0, 0, 0], ["Fe", "2a", 0, 0, 0.3412], ["Al", "2a", 0, 0, 0.6908]], "relaxed_in": "r²SCAN", "starting_structure": "a calculated one from the Alexandria database"}, "values": {"magnetic_order": "antiferromagnetic", "kind_of_order_is_decided_in_this_method": true, "net_moment_μB_per_formula_unit": 0.0, "site_moments_μB": {"W": [0.05, -0.05], "Fe": [1.7, -1.7]}, "with_spin_orbit": {"sizes_of_spin_moments_μB": {"Fe": 1.7}}, "without_it_on_the_same_k_points": {"sizes_of_spin_moments_μB": {"Fe": 1.71}}, "list_of_orders": [{"order": "the ground state's order (spins opposed in all of the Fe–Fe pairs at 2.92 Å and half at 5.19 Å)", "energy_meV_per_magnetic_atom": -107}, {"order": "spins opposed in half of the Fe–Fe pairs at 2.92 Å and half at 5.19 Å", "energy_meV_per_magnetic_atom": -74}, {"order": "spins opposed in 3/4 of the Fe–Fe pairs at 2.92 Å and half at 5.19 Å", "energy_meV_per_magnetic_atom": -64}, {"order": "spins opposed in half of the Fe–Fe pairs at 2.92 Å and 3/4 at 5.19 Å", "energy_meV_per_magnetic_atom": -34}, {"order": "parallel spins", "energy_meV_per_magnetic_atom": 0}]}, "ground_state": {"method": "r²SCAN", "program": "dft", "energy_above_hull_meV_per_atom": 117}, "notes_on_the_results": {"notes": ["By their coarse meshes of k-points, the list's energies can be several meV off.", "Spins are opposed in all of the Fe–Fe pairs at 2.87 Å and in none at 4.06 Å. The spins form alternating (110) layers, 2.0 Å apart.", "This is the lowest state found from 12 collinear starts. The list's distances and energies, per Fe, are from rougher runs with fewer k-points, on the structure relaxed from parallel spins. With the two compared states relaxed and with the full k-points, this state lies 143 meV per Fe below parallel spins. The list leaves out further states, from −15.0 up."]}}